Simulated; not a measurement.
{"formula": "C22H18N4O6", "space_group": "P-1", "property": "effective masses", "method": {"name": "r²SCAN+rVV10 without spin–orbit coupling or phonons, as the bare bands' conductivity masses, averaged over each edge's carriers at 300 K", "program": "The DFT code and BoltzTraP2 26.3.1"}, "notes": ["A carrier's mass is the harmonic mean over directions.", "The distance to the next band is the least at one k-point, among the states within 0.1 eV of the edge.", "A density-of-states mass gives the effective density of states at 300 K, and can lie under the conductivity mass where a band isn't parabolic.", "Coordinates of k are in the reciprocal axes of the conventional cell.", "The remaining notes are on the crystal's structure and ground state.", "In a crystal of molecules, the gap in r²SCAN+rVV10 was typically 35 to 45% narrower than by G₀W₀ in our tests."], "caution": "Some of these results are doubtful; see the notes after them.", "structure": {"cell": {"a": 4.824, "b": 9.736, "c": 10.139, "alpha": 99.48, "beta": 102.98, "gamma": 89.82}, "sites": [["C", "2i", 0.0192, 0.4125, 0.265], ["C", "2i", 0.0454, 0.8628, 0.7057], ["C", "2i", 0.0618, 0.0052, 0.6952], ["C", "2i", 0.0782, 0.8982, 0.2315], ["C", "2i", 0.1196, 0.1761, 0.2056], ["C", "2i", 0.1467, 0.6191, 0.6479], ["C", "2i", 0.1833, 0.7563, 0.632], ["C", "2i", 0.2449, 0.9389, 0.1464], ["C", "2i", 0.2646, 0.0763, 0.1325], ["C", "2i", 0.362, 0.7924, 0.5444], ["C", "2i", 0.4787, 0.4301, 0.948], ["H", "2i", 0.0556, 0.5174, 0.2493], ["H", "2i", 0.0598, 0.7892, 0.2389], ["H", "2i", 0.1869, 0.0403, 0.6302], ["H", "2i", 0.2536, 0.5365, 0.5959], ["H", "2i", 0.2576, 0.339, 0.1237], ["H", "2i", 0.3593, 0.8604, 0.0928], ["H", "2i", 0.3879, 0.1107, 0.0662], ["H", "2i", 0.4445, 0.3231, 0.7112], ["H", "2i", 0.4465, 0.8986, 0.5577], ["O", "2i", 0.3831, 0.3259, 0.983], ["O", "2i", 0.4088, 0.2525, 0.6214], ["O", "2i", 0.4554, 0.5653, 0.1645], ["N", "2i", 0.1426, 0.3134, 0.1942], ["N", "2i", 0.4168, 0.6985, 0.4495]], "relaxed_in": "r²SCAN+rVV10", "starting_structure": "a measured one from the Crystallography Open Database"}, "values": {"electron_mass_mₑ": 2.8, "electron_masses_by_direction_mₑ": {"at 17° from [1−1−1]": 1.9, "at 18° from [110]": 2.8, "at 20° from [101]": 5.2}, "electron_density_of_states_mass_mₑ": 2.5, "effective_density_of_conduction_states_at_300_K_per_cm3": 1e+20, "conduction_bottom_at": "zone-boundary point k = (0, 0, 0.5)", "distance_to_the_next_conduction_band_eV": 0.12, "hole_mass_mₑ": 5.7, "hole_masses_by_direction_mₑ": {"at 14° from [011]": 3.6, "at 24° from [11−1]": 6.5, "at 35° from [101]": 11}, "hole_density_of_states_mass_mₑ": 3.9, "effective_density_of_valence_states_at_300_K_per_cm3": 1.9e+20, "valence_top_at": "zone-boundary point k = (0.5, 0, 0)", "distance_to_the_next_valence_band_eV": 0.07}, "ground_state": {"method": "r²SCAN+rVV10", "program": "dft", "energy_above_hull_meV_per_atom": 272, "magnetic_order": "none"}, "notes_on_the_results": {"notes": ["The remaining notes are on the crystal's structure and ground state.", "Its volume ends 6% smaller than in the measured structure from which it began. The calculation leaves out thermal and zero-point expansion."], "on_the_method": {"known_error": "We have no test on crystals of molecules or on bands as narrow as its holes', whose masses depend strongly on the functional, and whose real carriers often hop as small polarons."}}, "run_times": {"this_property": ["r²SCAN+rVV10 single point with band energies, 5 runs (50 atoms, 24 k-points): from 15 s (bands at 121 k-points) to 44 s (bands at 74 k-points) on 16 vCPUs, summing to 2.5 min.", "BoltzTraP2, band interpolation and Boltzmann transport (50 atoms, 6 bands, 454 irreducible k-points): 5 s on 4 vCPUs (Intel Xeon).", "Together these used 41 vCPU-minutes."]}}